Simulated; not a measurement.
{"formula": "Y2Zr2O5Se2", "space_group": "I4/mmm", "property": "lattice thermal conductivity", "of": {"temperature_K": 300}, "method": {"name": "harmonic phonons by finite displacements in r²SCAN", "program": "Our DFT code for the forces and phonopy 4.13 for the interpolation, with our own scripts for the force constants and sums", "known_error": "In our tests of r²SCAN, 11 of 136 crystals with a measured structure had an imaginary mode, and in 7 crystals whose lowest mode was at 20i to 73i cm⁻¹, VASP's lay within 9 cm⁻¹ of it."}, "notes": ["Wavevectors q are in the reciprocal axes of the conventional cell.", "The remaining notes are on the crystal's structure and ground state.", "The gap in r²SCAN is typically 20 to 30% too narrow, by our tests."], "values": {"conductivity_W_per_m_K": null}, "structure": {"cell": {"a": 3.957, "c": 24.482}, "sites": [["Y", "4e", 0, 0, 0.3334], ["Zr", "4e", 0, 0, 0.08], ["O", "2a", 0, 0, 0], ["O", "8g", 0, 0.5, 0.1044], ["Se", "4e", 0, 0, 0.2069]], "relaxed_in": "r²SCAN", "starting_structure": "a calculated one from the Alexandria database"}, "ground_state": {"method": "r²SCAN", "program": "our DFT code", "energy_above_hull_meV_per_atom": 43, "magnetic_order": "none"}, "notes_on_the_results": {"notes": ["No conductivity was calculated, since the Boltzmann equation needs every phonon to be real.", "There are imaginary modes at 1 of the 4 wavevectors that were calculated. The lowest calculated mode is 48i cm⁻¹ at q = (1/2, 1/2, 0). It has 100% of its kinetic energy on O, and moves the atoms mostly perpendicular to c. O moves furthest. So the crystal would distort at 0 K, unless zero-point motion prevents it. Heat can make such a structure stable, which harmonic phonons can't show."]}, "run_times": {"this_property": ["Our DFT code, r²SCAN single point (11 atoms, 200 k-points): 15 s on 4 vCPUs (AMD EPYC).", "Our DFT code, r²SCAN single point, 33 runs: from 9 s to 33 s (both of those: 11 atoms, 200 k-points) on 16 vCPUs (AMD EPYC), summing to 12 min.", "Our DFT code, r²SCAN DFPT permittivity and Born charges with their ground state (11 atoms, 100 k-points, further k-points of its own for the field's response): 17 s on 16 vCPUs (AMD EPYC).", "phonopy, phonon spectrum and thermal properties from given force constants (11 atoms): 4 s on 4 vCPUs (AMD EPYC).", "phonopy, phonon density of states from given force constants (11 atoms): 3 s on 4 vCPUs (AMD EPYC).", "Together these used 3.3 vCPU-hours."]}}